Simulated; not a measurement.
{"series": "Core levels of amorphous SiO₂", "what_changes": "how the surface is ended", "about": "These values are gathered from the members' own records, and the series may have further members that aren't given here. A pair of members is compared in the methods that have both. The methods disagree on it if two put it in opposite orders, each by more than any stated margin, and it's otherwise too close to tell if one is within that margin. Signs are counted likewise. A percentage is null where the mean size is within the margin. Agreement between methods doesn't show that they're right.", "quantities": [{"quantity": "C 1s binding energy from the clean face's vacuum level, in eV", "methods_and_checks": ["Plane-wave PAW DFT in VASP 6.6.1, as the difference of total energies with and without a core hole, corrected on a surface for the hole's periodic images. Each functional takes the same structure, which r²SCAN+rVV10 in our DFT code relaxed, mostly from a learned potential's proposal. Each element's binding energies are tied to one measured line, so the functionals' agreement on their size shows little, and it's their changes between members that test them. The runs have a frozen core, and on our test molecules r²SCAN's 2p shifts of Al, Si, P and S were on average 6 to 7% larger than all-electron PySCF's, by up to 0.6 eV, and some metals' were off by as large a share or more. A small shift whose initial- and final-state parts nearly cancel can be off by a larger one. A member with unlike atoms of an element gives the sort that its note names. Unless the quantity names an element, that atom can be of another element from one member to the next, as the one that binds comes first. Outside metals each face has its own zero, its vacuum level, so a change of binding energy between faces includes that of their potentials, and spectra wouldn't show it as it stands. Members can differ in their site and coverage, and their own records have the known errors."], "members": [{"member": "amorphous SiO₂ with 4.1 Si–CH₃ per nm²", "note": "1s of C bonded to 3 H and Si; its sort is unchecked against measurements", "r²SCAN": 289.31, "HSE06": 289.33, "PBEsol": 289.33}, {"member": "amorphous SiO₂ with 2.1 OSiMe₃ and 2.1 OH per nm²", "note": "1s of C bonded to 3 H and Si; its sort is unchecked against measurements", "r²SCAN": 289.12, "HSE06": 289.14, "PBEsol": 289.13}], "agreement": {"margin": 0.1, "all methods": {"on_each_member's_sign": {"agree": 2, "disagree": 0}, "on_each_pair's_order": {"agree": 1, "disagree": 0}}, "HSE06 against r²SCAN": {"on_each_member's_sign": {"agree": 2, "disagree": 0}, "on_each_pair's_order": {"agree": 1, "disagree": 0}, "mean_difference": 0.02, "mean_absolute_difference_as_percent_of_the_mean_size": 0.0, "mean_absolute_difference_in_changes_between_members_as_percent_of_their_mean_size": 0.0}, "PBEsol against r²SCAN": {"on_each_member's_sign": {"agree": 2, "disagree": 0}, "on_each_pair's_order": {"agree": 1, "disagree": 0}, "mean_difference": 0.015, "mean_absolute_difference_as_percent_of_the_mean_size": 0.0, "mean_absolute_difference_in_changes_between_members_as_percent_of_their_mean_size": 5.3}}}, {"quantity": "shift from the substrate's own line, of a top atom of the substrate's cation, metal or semiconductor, in eV", "methods_and_checks": ["Plane-wave PAW DFT in VASP 6.6.1, as the difference of total energies with and without a core hole, corrected on a surface for the hole's periodic images. Each functional takes the same structure, which r²SCAN+rVV10 in our DFT code relaxed, mostly from a learned potential's proposal. Each element's binding energies are tied to one measured line, so the functionals' agreement on their size shows little, and it's their changes between members that test them. The runs have a frozen core, and on our test molecules r²SCAN's 2p shifts of Al, Si, P and S were on average 6 to 7% larger than all-electron PySCF's, by up to 0.6 eV, and some metals' were off by as large a share or more. A small shift whose initial- and final-state parts nearly cancel can be off by a larger one. A member with unlike atoms of an element gives the sort that its note names. Unless the quantity names an element, that atom can be of another element from one member to the next, as the one that binds comes first. Outside metals each face has its own zero, its vacuum level, so a change of binding energy between faces includes that of their potentials, and spectra wouldn't show it as it stands. Members can differ in their site and coverage, and their own records have the known errors."], "members": [{"member": "amorphous SiO₂ with 4.1 Si–CH₃ per nm²", "note": "2p3/2 of Si bonded to 3 O and C; its sort is unchecked against measurements", "r²SCAN": -0.66, "HSE06": -0.65, "PBEsol": -0.59}, {"member": "amorphous SiO₂ with 4.1 F per nm²", "note": "2p3/2 of Si bonded to F and 3 O; its sort is unchecked against measurements", "r²SCAN": 0.27, "HSE06": 0.29, "PBEsol": 0.26}, {"member": "amorphous SiO₂ with 4.1 OH per nm²", "note": "2p3/2 of Si bonded to 4 O; its sort is unchecked against measurements", "r²SCAN": 0.02, "HSE06": 0.02, "PBEsol": 0.04}, {"member": "amorphous SiO₂ with 2.1 OSiMe₃ and 2.1 OH per nm²", "note": "2p3/2 of Si bonded to O and 3 C; its sort is unchecked against measurements", "r²SCAN": -2.49, "HSE06": -2.51, "PBEsol": -2.3}, {"member": "dried amorphous SiO₂, with strained, exposed Si and 1.4 free OH per nm²", "note": "2p3/2 of Si bonded to 4 O; its sort is unchecked against measurements", "r²SCAN": 0.53, "HSE06": 0.56, "PBEsol": 0.54}], "agreement": {"margin": 0.1, "all methods": {"on_each_member's_sign": {"agree": 4, "disagree": 0, "too_close_to_tell": 1}, "on_each_pair's_order": {"agree": 10, "disagree": 0}}, "HSE06 against r²SCAN": {"on_each_member's_sign": {"agree": 4, "disagree": 0, "too_close_to_tell": 1}, "on_each_pair's_order": {"agree": 10, "disagree": 0}, "mean_difference": 0.008, "mean_absolute_difference_as_percent_of_the_mean_size": 2.0, "mean_absolute_difference_in_changes_between_members_as_percent_of_their_mean_size": 1.7}, "PBEsol against r²SCAN": {"on_each_member's_sign": {"agree": 4, "disagree": 0, "too_close_to_tell": 1}, "on_each_pair's_order": {"agree": 10, "disagree": 0}, "mean_difference": 0.056, "mean_absolute_difference_as_percent_of_the_mean_size": 7.6, "mean_absolute_difference_in_changes_between_members_as_percent_of_their_mean_size": 6.6}}}, {"quantity": "shift from the substrate's own line, of a top atom of the substrate's anion, in eV", "methods_and_checks": ["Plane-wave PAW DFT in VASP 6.6.1, as the difference of total energies with and without a core hole, corrected on a surface for the hole's periodic images. Each functional takes the same structure, which r²SCAN+rVV10 in our DFT code relaxed, mostly from a learned potential's proposal. Each element's binding energies are tied to one measured line, so the functionals' agreement on their size shows little, and it's their changes between members that test them. The runs have a frozen core, and on our test molecules r²SCAN's 2p shifts of Al, Si, P and S were on average 6 to 7% larger than all-electron PySCF's, by up to 0.6 eV, and some metals' were off by as large a share or more. A small shift whose initial- and final-state parts nearly cancel can be off by a larger one. A member with unlike atoms of an element gives the sort that its note names. Unless the quantity names an element, that atom can be of another element from one member to the next, as the one that binds comes first. Outside metals each face has its own zero, its vacuum level, so a change of binding energy between faces includes that of their potentials, and spectra wouldn't show it as it stands. Members can differ in their site and coverage, and their own records have the known errors."], "members": [{"member": "amorphous SiO₂ with 4.1 Si–CH₃ per nm²", "note": "1s of O bonded to 2 Si; its sort is unchecked against measurements", "r²SCAN": -0.23, "HSE06": -0.24, "PBEsol": -0.23}, {"member": "amorphous SiO₂ with 4.1 F per nm²", "note": "1s of O bonded to 2 Si; its sort is unchecked against measurements", "r²SCAN": 0.02, "HSE06": -0.01, "PBEsol": 0.01}, {"member": "amorphous SiO₂ with 4.1 OH per nm²", "note": "1s of O bonded to H and Si; the mean of 2 at -0.41 and 4 at 0.72 in r²SCAN; its sort is unchecked against measurements", "r²SCAN": 0.34, "HSE06": 0.37, "PBEsol": 0.36}, {"member": "amorphous SiO₂ with 2.1 OSiMe₃ and 2.1 OH per nm²", "note": "1s of O bonded to H and Si; the mean of 2 at -0.48 and 1 at 0.54 in r²SCAN; its sort is unchecked against measurements", "r²SCAN": -0.14, "HSE06": -0.14, "PBEsol": -0.17}, {"member": "dried amorphous SiO₂, with strained, exposed Si and 1.4 free OH per nm²", "note": "1s of O bonded to H and Si; its sort is unchecked against measurements", "r²SCAN": 0.47, "HSE06": 0.47, "PBEsol": 0.46}], "agreement": {"margin": 0.1, "all methods": {"on_each_member's_sign": {"agree": 4, "disagree": 0, "too_close_to_tell": 1}, "on_each_pair's_order": {"agree": 8, "disagree": 0, "too_close_to_tell": 2}}, "HSE06 against r²SCAN": {"on_each_member's_sign": {"agree": 4, "disagree": 0, "too_close_to_tell": 1}, "on_each_pair's_order": {"agree": 8, "disagree": 0, "too_close_to_tell": 2}, "mean_difference": -0.002, "mean_absolute_difference_as_percent_of_the_mean_size": 5.8, "mean_absolute_difference_in_changes_between_members_as_percent_of_their_mean_size": 6.9}, "PBEsol against r²SCAN": {"on_each_member's_sign": {"agree": 4, "disagree": 0, "too_close_to_tell": 1}, "on_each_pair's_order": {"agree": 8, "disagree": 0, "too_close_to_tell": 2}, "mean_difference": -0.006, "mean_absolute_difference_as_percent_of_the_mean_size": 5.8, "mean_absolute_difference_in_changes_between_members_as_percent_of_their_mean_size": 5.9}}}]}